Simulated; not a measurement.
{"formula": "ZrIrCuSn", "space_group": "F-43m", "property": "relaxed structure and formation energy", "method": {"name": "r²SCAN", "program": "dft", "known_error": "On alloys and other crystals with few anions or none in our tests, it missed measured formation enthalpies by 0.05 eV per atom and volumes by 1.5% on average. Its competing phases and elements may have used any of our builds. Put on one zero, their energies agreed within 0.13 meV per atom in nine of ten, but about one magnetic run in fifty ended in another state."}, "notes": ["A learned potential took the relaxation's first steps, and DFT finished it. No distortion of lower symmetry was looked for, except any that an order of spins or orbitals brings, so the crystal may be unstable against one.", "The values with spin–orbit coupling rest on a further run, with no atom moved. All the others leave it out.", "The hull is built from a list of measured and predicted phases of these elements, in the same method. Most of those were relaxed by a learned potential and then loosely by DFT, which in a few left the potential's cell as it was.", "In our tests the cohesive energies of 22 transition metals missed by 0.4 eV per atom on average, and a compound carries its elements' errors in proportion.", "Our list of phases has no other structure of this formula, so none was compared.", "In an intermetallic compound, boride, carbide or silicide of a transition metal, the gap in r²SCAN can be too wide as well as too narrow."], "caution": "Some of these results are doubtful; see the notes after them.", "values": {"formation_energy_eV_per_atom": -0.527, "energy_above_hull_meV_per_atom": 97, "cohesive_energy_eV_per_atom": 5.52, "band_gap_eV": 0.3, "gap_is_direct": false, "least_direct_gap_eV": 1.02, "density_g_per_cm3": 11.43, "volume_Å3_per_atom": 16.91, "magnetic_order": "none", "formation_energy_with_spin_orbit_eV_per_atom": -0.519, "band_gap_with_spin_orbit_eV": 0.37, "least_direct_gap_with_spin_orbit_eV": 1.01, "dimensions_of_bonding": 3, "is_polar": false, "nearest_neighbours_Å": {"Ir–Sn": 2.8, "Zr–Cu": 2.8, "Zr–Ir": 2.8}, "neighbours": {"Zr": "4 Ir at 2.80 Å, 4 Cu at 2.80 Å and 6 Sn at 3.23 Å", "Ir": "4 Sn at 2.80 Å, 4 Zr at 2.80 Å and 6 Cu at 3.23 Å", "Cu": "4 Zr at 2.80 Å, 4 Sn at 2.80 Å and 6 Ir at 3.23 Å", "Sn": "4 Ir at 2.80 Å, 4 Cu at 2.80 Å and 6 Zr at 3.23 Å"}, "lowest_mixture_of_other_formulas": [{"formula": "ZrIrSn", "space_group": "P-62c", "share_of_atoms": 0.75, "formation_energy_eV_per_atom": -0.832, "structure_is_from": "the Materials Project"}, {"formula": "Cu", "share_of_atoms": 0.25}], "energy_above_that_mixture_meV_per_atom": 97}, "structure": {"cell": {"a": 6.468}, "sites": [["Zr", "4a", 0, 0, 0], ["Ir", "4c", 0.25, 0.25, 0.25], ["Cu", "4d", 0.75, 0.75, 0.75], ["Sn", "4b", 0.5, 0.5, 0.5]], "relaxed_in": "r²SCAN", "before_relaxation": {"source": "a calculated one from the Open Quantum Materials Database", "space_group": "F-43m", "cell": {"a": 6.511}, "sites": [["Zr", "4a", 0, 0, 0], ["Ir", "4c", 0.25, 0.25, 0.25], ["Cu", "4d", 0.75, 0.75, 0.75], ["Sn", "4b", 0.5, 0.5, 0.5]]}}, "notes_on_the_results": {"notes": ["With a gap as narrow as this crystal's, r²SCAN can put the wrong valley lowest, as it does in Ge.", "The formation energy is relative to ω-Zr (lower in r²SCAN than its usual form), fcc Ir, fcc Cu and grey Sn.", "No moments survive from a start with parallel spins.", "The band gap is indirect, from a point near k = (0.39, 0.39, 0.01) to X. The least direct gap lies at L. Here k is in the reciprocal axes of the conventional cell."]}, "run_times": {"relaxation_and_ground_state": ["The learned potential PET-MAD, first guess at the structure, which DFT may not use (4 atoms): 16 s on 4 vCPUs (AMD EPYC).", "r²SCAN single point, 5 runs (4 atoms): from 5 s (6×6×6 k-mesh, light settings) to 16 s (5×5×5 k-mesh, spin-polarised) on 4 vCPUs, summing to 46 s.", "r²SCAN relaxation (4 atoms, 7×7×7 k-mesh, 4 steps): 7 s on 4 vCPUs (AMD EPYC).", "r²SCAN single point with band energies, 3 runs (4 atoms, 7×7×7 k-mesh): from 8 s (bands at 73 k-points) to 15 s (bands at 17 k-points) on 4 vCPUs, summing to 37 s.", "r²SCAN+SOC single point with band energies (4 atoms, 6×6×6 k-mesh, bands at 9 k-points): 9 s on 4 vCPUs (AMD EPYC).", "Together these used 7.7 vCPU-minutes."]}}